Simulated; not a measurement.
{"title": "Ni dissolved in Os", "series": ["Guests in Os, on the host's site", "Ni in elemental metals, on the host's site"], "method": "Plane-wave PAW DFT in our DFT code, in a neutral periodic cell of the ideal crystal, of fixed size, at 0 K, with no zero-point energy or spin–orbit coupling. The learned potential PET-OMat-S 1.0 proposed starting structures, and gives none of the values. r²SCAN relaxed them with quicker settings: a 3×3×2 k-mesh, a smearing of 0.2 eV, coarser grids, larger cores for a host's late metals, and plane waves that fade out around 390 eV. r²SCAN's energies are single points at those structures, on a 6×6×5 mesh (interpolated from a coarser one) with that cutoff at 570 eV and a search for lower electronic and magnetic states, and are extrapolated from a smearing of 0.1 eV to none. PBEsol, RPBE and optB86b-vdW gave single points on the coarse mesh, with spin only where r²SCAN has moments and with those structures stretched to each one's own lattice, and take r²SCAN's correction for the mesh.", "definitions": "A solution energy is that of putting one guest atom in the crystal, and is positive where that costs energy. The guest comes from face-centred cubic Ni, whose atoms' moments, in μB, are 0.7 in r²SCAN, 0.6 in PBEsol, 0.7 in RPBE and 0.6 in optB86b-vdW. A removed host atom joins the host. A relaxation volume is by how much the defect would swell the crystal at a fixed shape (which the bulk modulus also assumes), from the cell's pressure. The strain energy is roughly what that swelling would take off the solution energy, and hasn't been taken off. A route's highest saddle includes the making of any vacancy, and so is its activation energy in equilibrium, along its easiest direction. Routes and sites that aren't listed aren't compared, and may be lower.", "known_errors": "These solution energies haven't been checked against measurements. In metals, solutes' activation energies by vacancies were on average 6% off the measured ones, and their differences 74%. That misses our mark for the differences. In tests, a final mesh 1.6 times as dense moved 9 solution energies by 0.03 eV on average (0.9% of their size, and 0.06 eV at most). Cells of twice the size moved 15 solution energies by 0.05 eV on average (1.4% of their size, and 0.19 eV at most). VASP in our DFT code's place moved 9 solution energies by 0.01 eV on average (0.3% of their size, and 0.03 eV at most).", "host": {"name": "Os", "structure": "hexagonal close-packed", "space_group": "P6_3/mmc (194)", "r²SCAN lattice constants, Å": [2.738, 2.738, 4.318], "r²SCAN bulk modulus, GPa": 427, "supercell": "96 sites, at least 10.95 Å from their images"}, "sites": {"on the Os site": {"solution energy, eV": {"r²SCAN": 0.74, "PBEsol": 0.67, "RPBE": 0.62, "optB86b-vdW": 0.64}, "agreement": "r²SCAN, PBEsol, RPBE and optB86b-vdW put it from 0.62 to 0.74 eV, a spread of 16% of r²SCAN's value.", "in r²SCAN": {"guest's nearest atoms' distances, Å": {"Os": [2.67, 2.67, 2.67, 2.67, 2.67, 2.67, 2.73, 2.73, 2.73, 2.73, 2.73, 2.73]}, "guest's Bader charge, e": 0.14, "guest's Bader volume, Å³": 10.1, "guest's moment, μB": 0.0, "relaxation volume, Å³": -2.6, "those distances in the perfect crystal, Å": {"Os": [2.68, 2.68, 2.68, 2.68, 2.68, 2.68, 2.74, 2.74, 2.74, 2.74, 2.74, 2.74]}, "guest's distance from the site, Å": 0.0, "largest move of a host atom, Å": 0.02, "strain energy of the fixed cell, eV": 0.01, "atoms around the guest (x y z from it, Å)": "Os 0.00 1.56 -2.16; Os 0.00 1.56 2.16; Os 1.35 -0.78 -2.16; Os -1.35 -0.78 -2.16; Os 1.35 -0.78 2.16; Os -1.35 -0.78 2.16; Os 1.36 2.37 0.00; Os 2.73 0.00 0.00; Os -1.36 2.37 0.00; Os -2.73 0.00 0.00; Os 1.37 -2.37 0.00; Os -1.37 -2.37 0.00"}}}, "compared": {"each route's highest saddle over the guest on its lowest site, eV": {"by vacancies": {"r²SCAN": 5.87, "PBEsol": 6.12, "RPBE": 5.52, "optB86b-vdW": 5.8}}}, "run_times": ["r²SCAN relaxation of the perfect supercell, in our DFT code (96 atoms): 90 s on 16 vCPUs (AMD EPYC).", "r²SCAN single points at the full cutoff, on the fine mesh with a search for lower electronic states, and on the coarse mesh, in our DFT code, 2 runs (96 atoms): 1,762 to 2,968 s each on 16 vCPUs (AMD EPYC, Intel Xeon 6975P-C).", "single points in PBEsol, RPBE, optB86b-vdW, in our DFT code, 2 runs (96 atoms): 238 to 396 s each on 8 vCPUs (AMD EPYC).", "relaxations of a reference crystal or molecule in each functional, in our DFT code, 4 runs (1 to 2 atoms): 11 to 21 s each on 8 vCPUs (AMD EPYC).", "a search for single sites' forms with the learned potential PET-OMat-S 1.0, which only proposes structures (96 atoms): 60 s on 4 vCPUs (AMD EPYC).", "r²SCAN relaxations of one site, in our DFT code (96 atoms): 268 s on 8 vCPUs (AMD EPYC)."]}